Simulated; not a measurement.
{"formula": "Pd2ZnAl2", "space_group": "P4/mbm", "property": "electric field gradients and quadrupole couplings", "method": {"name": "r²SCAN", "program": "our DFT code", "known_error": "In our tests on 74 crystals, 83 quadrupole couplings of various elements lay typically 10% from the measured ones, and within 25% four times in five, though small ones can be far off."}, "notes": ["The gradients are for atoms at rest. Vzz is the tensor's principal value of largest size. A coupling is the size of eQVzz/h, for the isotope's tabulated quadrupole moment Q (Stone, IAEA, INDC(NDS)-0833, 2021).", "The gradient at Pd is what is left of large parts that cancel. In our repeats of gradients over 0.3 × 10²¹ V/m² that passed our other checks, our DFT code's and VASP's sizes differed by over a quarter at 3 of 36 sites of Pd and 12 of 55 of Pt."], "caution": "Some of these results are doubtful; see the notes after them.", "structure": {"cell": {"a": 7.026, "c": 3.055}, "sites": [["Pd", "4g", 0.1506, 0.6506, 0], ["Zn", "2a", 0, 0, 0], ["Al", "4h", 0.3533, 0.8533, 0.5]], "relaxed_in": "r²SCAN", "starting_structure": "a calculated one from the Alexandria database"}, "values": {"sites": {"Pd": {"Vzz_1e21_V_per_m2": 3.22, "asymmetry": 0.69, "isotope": "105Pd", "quadrupole_coupling_size_MHz": 51.4, "highest_NQR_line_MHz": 14.3}, "Zn": {"Vzz_1e21_V_per_m2": 8.54, "asymmetry": 0.0, "isotope": "67Zn", "quadrupole_coupling_size_MHz": 25.2, "highest_NQR_line_MHz": 7.56}, "Al": {"Vzz_1e21_V_per_m2": 1.98, "asymmetry": 0.85, "Vzz_axis": "at right angles to c", "isotope": "27Al", "quadrupole_coupling_size_MHz": 7.01, "highest_NQR_line_MHz": 1.9}}}, "ground_state": {"method": "r²SCAN", "program": "our DFT code", "energy_above_hull_meV_per_atom": 92, "magnetic_order": "none"}, "notes_on_the_results": {"notes": ["By Löwdin's projections, Al's p orbital along the axis of Vzz holds 0.85 electrons, and the two across it 0.83 each on average. These counts move charge from anions to cations, so they compare only between sites with like neighbours, and to about 0.03 electron. In our tests an imbalance of under 0.2 electron followed the gradient poorly.", "At Pd and Zn, a coarser mesh of k-points may change the gradient by up to a quarter, or by 0.04 × 10²¹ V/m² where it is small.", "Where the asymmetry is near 1, Vzz's sign and axis say little."]}, "run_times": {"this_property": ["Our DFT code, r²SCAN single point with electric field gradients (10 atoms, 2,592 k-points): 13 s on 16 vCPUs (Intel Xeon).", "Our DFT code, r²SCAN single point with electric field gradients (10 atoms, 1,274 k-points): 17 s on 4 vCPUs (AMD EPYC).", "Our DFT code, r²SCAN single point (10 atoms, 550 k-points): 14 s on 4 vCPUs (AMD EPYC).", "Together these used 5.5 vCPU-minutes."]}}